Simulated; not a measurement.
{"what": "The least recoil energy that knocks GaF off a surface, as in sputtering and in the ion step of plasma atomic layer etching", "surface": "bare amorphous InGaZnO₄, then modified (O replaced by 2 F: 1 in the cell, or 0.9 per nm²)", "kick": "It's given to the group GaF, led by its Ga, with ligands that it shared with its neighbours, along the outward normal. All its atoms get the same velocity, whereas a real collision usually hits one. Of a recoil of the Ga alone, only 79% would be the motion of the group as a whole, so its threshold could be quite different.", "series": "Other records change the material, its ending, the modifier, its coverage, the kicked atoms or the angle.", "method": "Born–Oppenheimer molecular dynamics in plane-wave PAW DFT, with r²SCAN in VASP, a cutoff of 400 eV and no dipole correction. It has Γ alone, Gaussian smearing of 0.08 eV, whose free energy it follows, and the PAW files F, Ga_d, H, In_d, O and Zn.", "search": "The kicked atoms are given one common velocity, and the rest start still, at 0 K. Velocity Verlet moves them on VASP's forces, with no thermostat and a time step that keeps each move under about 0.1 Å. As bonds stretch, the electrons are solved again from spin-polarised starts, and a lower state is taken. A trial near the threshold then goes back to about where that state became the lower. The energy that it still gains is added to the outward motion of the kicked atoms and their ligands. A trial ends once the leading atom has turned back, or has come clear, with whatever it carries, by 2.5 Å more than the covalent radii's sum and at least 4 Å, or by 0.8 Å less once it's over the whole slab and pulled by under 0.2 eV/Å. One that does neither in 1.6 ps or 700 steps, or that nears the slab's next image, counts as not leaving. One that is clear counts as leaving if it has energy to spare. That is its kinetic energy along the normal, less the binding that remains and the numerical drift of the total energy, of which a hot molecule, or one with atoms that weren't kicked, is charged only its rise's share. The binding comes from the slab and the fragment calculated apart, each neutral and as it stands. Kicks are tried until one that takes it off and one that doesn't lie within 6%. That assumes that a stronger kick never does less, which can fail where the atom runs into others or can take them with it. Where that seemed likely, a weaker kick was tried too.", "limits": "This is one site and one direction, and counts only the first flight. What leaves is taken to be neutral, and the electrons stay in their lowest state that was found. Their total spin is free to change, which a real flight may be too quick for, and would then cost more. There are no vibrations, which would spread the threshold, and no spin–orbit coupling, which would lower it for a heavy open-shell atom. It isn't the ion energy at which sputtering begins, since an ion passes on only part of its energy, and that has to be turned outwards.", "check_against_measurements": "Three thresholds in r²SCAN were checked against electron-beam damage. A threshold's largest part is the energy to free an atom, which was checked by 24 elements' cohesive energies, without zero-point or spin–orbit terms. In r²SCAN those are a mean of 0.36 eV (6%) off, and the differences between elements 0.51 eV (25%), of which 94% have the right sign. The three thresholds meet the marks that were set beforehand, and those differences miss theirs, of 20%. Neither check has a surface of this sort, so it's unchecked.", "slab": "Ga₁₂In₁₂Zn₁₂F₂H₆O₅₀, over 116 Å². The slab was cut from a glass that the learned potential PET-MAD-S 1.6 quenched from the melt, and that r²SCAN+rVV10 relaxed to zero stress. Its lower part is held, and carries three split water molecules. That potential placed the water, and annealed the slab, and r²SCAN+rVV10 then chose among several forms. Of the surface before its modification: This is one patch of 1.2 nm² of one glass, whose sites differ from each other and from other patches'. The modified layer is the lowest, in r²SCAN+rVV10 in our DFT code, of those that learned potentials proposed after 4,931 trial structures. A plasma leaves a layer that is less ordered, and often thicker. Its lattice is r²SCAN+rVV10's, from our DFT code. Its free atoms were relaxed in r²SCAN in VASP, to a largest force of 0.04 eV/Å.", "threshold_in_r²SCAN": {"eV": 16.7, "between_eV": [16.21, 17.18], "found": "as the middle of those two kicks, to within 2.9%", "the_Ga_leaves_just_above_it_as": "GaFO"}, "the_kicked_atoms": {"about": "In r²SCAN, before the kick. Bonds are judged by distance, up to 1.25 times the covalent radii's sum, but none is counted between a compound's cations, and only one for an H on a non-metal. Bader's charges scatter by about 0.1 e between like atoms.", "kicked_mass_Da": 88.7, "depth_of_the_Ga_under_the_highest_atom_Å": 1.48, "bonds_to_the_rest_Å": {"Ga–O": [1.86, 1.87, 1.9], "Ga–F": [2.18], "F–In": [2.12]}, "bonds_within_the_group_Å": {"Ga–F": [1.94]}, "in_the_way": "Going straight, a kicked Ga would pass 1.62 Å from O 76. They're 1.87 Å apart at rest, and their covalent radii sum to 1.88. That atom is carried off too.", "Bader_charges_e": {"the_kicked_Ga": 1.93, "the_whole_group": 1.18, "mean_of_the_atoms_that_hold_it": {"F": -0.79, "In": 1.85, "O": -1.25}}, "the_slab's_gap_on_these_k_points_eV": 1.98}, "frozen_removal_energy": {"about": "The energy to take the kicked atoms far away with every atom frozen, theirs and the slab's, as single points on the r²SCAN structure. The slab and the free atoms are each neutral, and each the lowest that a few starting spins led to. The other methods start from r²SCAN's electronic states, and only rVV10 has long-range dispersion. Nothing relaxes, so it's more than a desorption energy.", "eV": {"r²SCAN": 9.05, "r²SCAN+rVV10": 9.33, "PBEsol": 8.79, "RPBE": 6.97, "HSE06": 9.07}, "the_methods": "agree that it costs energy", "spread_eV": 2.36, "spread_%_of_r²SCAN's": 26.1, "moments_in_r²SCAN_μB": {"free GaF": 0, "the slab that is left": 2.0}}, "trials_in_r²SCAN": [{"kick_eV": 12.97, "outcome": "the Ga turned back", "after_fs": 171, "steps_calculated": 82, "highest_rise_of_the_group's_centre_Å": 3.21, "drift_of_the_total_energy_%_of_the_kick": 2.4}, {"kick_eV": 16.21, "outcome": "the Ga turned back", "after_fs": 276, "steps_calculated": 112, "highest_rise_of_the_group's_centre_Å": 4.07, "drift_of_the_total_energy_%_of_the_kick": 2.4}, {"kick_eV": 17.18, "outcome": "GaFO leaves", "after_fs": 239, "steps_calculated": 97, "highest_rise_of_the_group's_centre_Å": 6.23, "kinetic_energy_along_the_normal_eV": 0.9, "binding_that_remains_eV": 0.02, "spare_eV": 0.74, "gained_by_changes_of_spin_state_eV": 0.03, "drift_of_the_total_energy_%_of_the_kick": 1.1}, {"kick_eV": 20.26, "outcome": "GaFO leaves", "after_fs": 124, "steps_calculated": 69, "highest_rise_of_the_group's_centre_Å": 5.48, "kinetic_energy_along_the_normal_eV": 5.87, "binding_that_remains_eV": 0.18, "spare_eV": 5.49, "drift_of_the_total_energy_%_of_the_kick": 1.1}], "the_slowest_flight_that_left": {"about": "In r²SCAN, after the kick of 17.18 eV. The rise, the kinetic energy and the pull are along the normal, for the centre of mass of the kicked atoms with any ligands that hung on them, less any that have broken away. Their moment is that within the PAW spheres, which hold only part of it.", "columns": ["fs", "rise_Å", "kinetic_energy_eV", "the_cell's_potential_energy_eV", "pull_back_eV_per_Å", "moment_μB"], "rows": [[8.75, 0.53, 15.74, 1.31, 4.38, 0.0], [18.06, 1.05, 13.44, 2.75, 4.29, 0.0], [27.95, 1.56, 11.14, 4.49, 4.8, 0.0], [39.19, 2.08, 8.6, 6.42, 5.11, 0.0], [51.0, 2.55, 6.12, 8.18, 5.18, 0.0], [65.31, 3.02, 4.2, 9.69, 2.1, 0.0], [82.48, 3.52, 3.41, 10.6, 2.45, 0.0], [103.62, 4.03, 2.32, 11.28, 0.45, 0.0], [126.56, 4.52, 1.47, 11.73, 3.3, 0.0], [158.11, 5.05, 1.41, 12.13, 2.06, 0.0], [191.11, 5.53, 1.26, 12.55, -3.38, 0.0], [224.11, 6.02, 0.76, 12.28, -2.77, 0.0]], "hardest_pull_eV_per_Å": 5.33, "at_a_rise_of_Å": 2.48, "as_GaFO_comes_clear": {"angle_from_the_normal_deg": 43, "kinetic_energy_of_its_sideways_motion_eV": 0.77, "kinetic_energy_of_its_rotation_and_vibration_eV": 0.64, "kinetic_energy_of_the_slab_eV": 2.98, "largest_move_of_an_atom_of_the_slab_Å": 2.83}}, "tests_of_the_method": {"The frozen removal energy in r²SCAN on a shifted 2×2 mesh": {"eV": 9.06, "difference_eV": 0.01, "difference_%": 0.1}}, "structure": {"about": "In Å, with atoms counted from 0.", "cell": [[10.829, 0.0, 0.0], [0.318, 10.751, 0.0], [0.0, 0.0, 25.2]], "symbols": ["O", "O", "Zn", "Zn", "O", "In", "In", "O", "O", "O", "Zn", "O", "O", "In", "Ga", "Ga", "O", "O", "O", "O", "O", "Zn", "O", "In", "In", "O", "O", "O", "O", "In", "O", "In", "Zn", "O", "Ga", "Zn", "In", "O", "Zn", "O", "O", "H", "H", "O", "H", "H", "O", "H", "H", "In", "O", "O", "O", "O", "Ga", "O", "O", "Zn", "O", "O", "Ga", "O", "O", "O", "O", "Ga", "Ga", "In", "Zn", "Zn", "In", "In", "Ga", "O", "O", "O", "O", "Ga", "O", "O", "Zn", "O", "Zn", "O", "O", "O", "O", "O", "Ga", "Ga", "Ga", "O", "F", "F"], "positions": [[8.868, 9.608, 3.05], [4.489, 2.702, 5.114], [3.717, 7.121, 3.902], [6.086, 3.032, 4.03], [6.423, 4.947, 3.963], [3.377, 4.463, 5.578], [2.622, 1.39, 5.402], [1.716, 3.176, 5.243], [3.888, 10.652, 4.162], [0.259, 7.92, 5.051], [0.766, 6.134, 4.088], [2.601, 5.678, 4.016], [10.501, 5.272, 5.447], [7.698, 0.346, 4.124], [4.83, 9.322, 5.173], [9.493, 8.29, 4.071], [5.386, 7.717, 4.442], [3.435, 8.628, 6.243], [8.09, 4.944, 6.619], [6.345, 10.305, 5.376], [8.415, 7.617, 5.45], [1.709, 9.127, 5.236], [9.246, 10.39, 5.787], [6.727, 6.307, 5.645], [10.23, 7.105, 6.838], [7.258, 2.042, 5.269], [2.184, 5.177, 7.183], [3.678, 0.929, 7.12], [9.913, 2.411, 6.734], [0.573, 3.853, 6.89], [4.987, 5.459, 6.582], [7.68, 9.351, 6.783], [4.381, 7.154, 7.381], [0.994, 0.127, 5.881], [10.218, 0.599, 6.681], [8.079, 2.971, 6.749], [5.629, 1.426, 6.6], [6.286, 7.765, 7.385], [2.419, 8.978, 7.968], [6.467, 2.804, 7.964], [10.09, 6.826, 2.95], [9.985, 6.903, 2.0], [9.552, 5.044, 5.396], [6.706, 1.677, 2.732], [6.159, 1.301, 2.038], [6.772, 5.285, 3.134], [2.513, 8.651, 3.381], [1.832, 8.44, 2.737], [3.297, 10.146, 3.561], [2.277, 5.456, 9.229], [0.588, 8.487, 7.908], [3.251, 7.337, 8.909], [10.411, 5.494, 8.181], [7.119, 5.664, 9.17], [10.222, 9.257, 9.087], [8.813, 8.291, 8.223], [6.534, 0.061, 8.033], [5.651, 4.558, 8.299], [2.858, 10.266, 9.314], [1.491, 2.402, 8.421], [2.932, 1.253, 8.785], [9.971, 0.314, 8.562], [4.195, 4.617, 9.627], [4.291, 1.735, 9.977], [8.973, 3.399, 9.312], [8.661, 4.988, 8.424], [7.123, 7.527, 9.157], [6.345, 1.187, 9.7], [3.88, 8.403, 10.419], [9.014, 0.132, 11.417], [1.985, 2.984, 12.107], [10.661, 2.096, 9.674], [4.692, 3.373, 10.891], [7.421, 7.908, 13.101], [8.342, 7.82, 10.634], [1.188, 1.389, 11.214], [10.461, 6.839, 12.662], [8.253, 3.411, 11.052], [7.441, 10.645, 11.253], [1.045, 4.217, 10.622], [0.848, 8.076, 11.899], [9.354, 1.981, 11.45], [1.918, 10.349, 11.044], [3.848, 3.495, 12.487], [6.503, 2.926, 10.982], [5.781, 8.373, 10.297], [8.918, 5.001, 11.757], [10.667, 9.579, 10.895], [8.625, 6.859, 12.217], [7.017, 8.88, 11.593], [10.801, 5.252, 11.729], [2.599, 8.757, 11.81], [0.906, 6.697, 10.395], [0.605, 4.163, 13.209]], "held_atoms": [0, 1, 2, 3, 4, 5, 6, 7, 8, 9, 10, 11, 12, 13, 14, 15, 16, 17, 18, 19, 20, 21, 22, 23, 24, 25, 26, 27, 28, 29, 30, 31, 32, 33, 34, 35, 36, 37, 38, 39, 40, 41, 42, 43, 44, 45, 46, 47, 48], "kicked_atoms": [90, 93], "direction_of_the_kick": [0, 0, 1], "moves_of_over_0.2_Å_by_the_end_of_the_trial_at_17.18_eV": {"In 49": [0.41, 0.05, -0.04], "O 50": [0.02, -0.24, 0.24], "O 55": [-0.12, -0.02, 0.19], "O 58": [-0.36, 0.14, -0.12], "O 59": [0.05, 0.19, 0.15], "O 62": [0.1, -0.29, -0.02], "O 63": [0.07, -0.33, -0.09], "O 64": [-0.01, -0.05, 0.4], "Ga 66": [0.06, -0.2, 0.15], "In 67": [0.21, -0.09, 0.03], "Zn 68": [0.3, -0.04, 0.22], "Zn 69": [0.34, -0.22, 0.38], "In 70": [-0.25, 0.49, 0.62], "In 71": [0.09, -0.07, 0.23], "Ga 72": [-0.11, -0.38, -0.03], "O 73": [-0.41, -0.27, 0.19], "O 74": [-0.1, -0.78, 0.41], "O 75": [0.16, 0.25, 0.22], "O 76": [-1.58, -0.39, 3.62], "Ga 77": [-0.09, -0.23, 0.45], "O 78": [0.5, -0.41, -0.09], "O 79": [-0.69, 0.43, 2.71], "Zn 80": [0.32, -0.43, -0.97], "O 81": [0.07, -0.18, 0.29], "O 83": [-0.13, -0.02, -0.15], "O 84": [-0.07, -0.3, 0.12], "O 85": [0.25, 0.13, 0.02], "O 86": [-0.84, -0.51, 1.0], "O 87": [0.09, -0.37, -0.05], "Ga 88": [-0.62, -0.65, 0.58], "Ga 89": [0.37, -0.33, 0.14], "Ga 90": [-1.62, 1.09, 6.23], "O 91": [0.01, 0.01, -0.22], "F 92": [0.93, -0.85, 0.76], "F 93": [-1.52, 2.23, 6.23]}}, "run_times": ["r²SCAN relaxation in VASP (94 atoms): 1,191 s on 16 vCPUs (Intel Xeon).", "single point in VASP (r²SCAN), 6 runs (91 to 94 atoms): 164 to 1,578 s each on 16 vCPUs (AMD EPYC, Intel Xeon).", "single points of a free atom or molecule in VASP, in several spin states (r²SCAN), 3 runs (2 to 3 atoms): 68 to 140 s each on 16 vCPUs (AMD EPYC, Intel Xeon).", "a leg of a r²SCAN trajectory in VASP, 17 runs (94 atoms): 953 to 5,258 s each on 16 vCPUs (AMD EPYC, Intel Xeon).", "single points in VASP (r²SCAN, r²SCAN+rVV10, PBEsol, RPBE), 2 runs (92 to 94 atoms): 465 to 1,263 s each on 16 vCPUs (AMD EPYC).", "single points of a free atom or molecule in VASP, in several spin states (r²SCAN, r²SCAN+rVV10, PBEsol, RPBE) (2 atoms): 99 s on 16 vCPUs (Intel Xeon).", "r²SCAN single point in VASP, with Bader's charges by critic2 (94 atoms): 271 s on 16 vCPUs (AMD EPYC).", "single points in VASP (r²SCAN, HSE06), 2 runs (92 to 94 atoms): 824 to 2,523 s each on 16 vCPUs (Intel Xeon).", "single points of a free atom or molecule in VASP, in several spin states (r²SCAN, HSE06) (2 atoms): 92 s on 16 vCPUs (AMD EPYC)."]}